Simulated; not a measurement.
{"series": "Loss of X from TiMeX3 as a radical, in the gas", "what_changes": "the ligand X", "about": "These values are gathered from the members' own records, and the series may have further members that aren't given here. A pair of members is compared in the methods that have both. The methods disagree on it if two put it in opposite orders, each by more than any stated margin, and it's otherwise too close to tell if one is within that margin. Signs are counted likewise. A percentage is null where the mean size is within the margin. Agreement between methods doesn't show that they're right.", "quantities": [{"quantity": "the reaction's enthalpy at 298 K, in kJ/mol", "methods_and_checks": ["Single points, in Gaussian bases, on PBE0-D3(BJ) structures, with shared vibrational and spin–orbit terms. CCSD(T) is in a triple-zeta basis, with MP2's correction to quadruple zeta. A member may never have been made. The check that follows covers only the members that are marked as within it. On 30 measured transition metals' bond enthalpies (nearly all to F, Cl or methyl, and none of them to Zr or Hf), ωB97M-V is off by a mean of 18 kJ/mol (4.8%), and passes the marks that were set beforehand."], "members": [{"member": "TiMeCl3 (X = Cl)", "note": "It's within the check.", "ωB97M-V": 393.4, "PBE0-D3(BJ)": 405.6, "r²SCAN-D4": 437.3, "ωB97M(2)": 413.4, "CCSD(T)": 413.5}, {"member": "TiMe(NMe2)3 (X = NMe2, dimethylamido)", "note": "ωB97M-V's reaction energy is 34 kJ/mol below CCSD(T)'s 374 (both electronic), so the main value is unsure.", "ωB97M-V": 327.9, "PBE0-D3(BJ)": 325.3, "r²SCAN-D4": 334.3, "ωB97M(2)": 353.7, "CCSD(T)": 362.1}, {"member": "TiMe(OMe)3 (X = OMe, methoxo)", "note": "ωB97M-V's reaction energy is 31 kJ/mol below CCSD(T)'s 450 (both electronic), so the main value is unsure.", "ωB97M-V": 403.1, "PBE0-D3(BJ)": 402.6, "r²SCAN-D4": 423.8, "ωB97M(2)": 424.9, "CCSD(T)": 433.6}], "agreement": {"margin": 4.0, "all methods": {"on_each_member's_sign": {"agree": 3, "disagree": 0}, "on_each_pair's_order": {"agree": 2, "disagree": 1}}, "PBE0-D3(BJ) against ωB97M-V": {"on_each_member's_sign": {"agree": 3, "disagree": 0}, "on_each_pair's_order": {"agree": 2, "disagree": 0, "too_close_to_tell": 1}, "mean_difference": 3.03, "mean_absolute_difference_as_percent_of_the_mean_size": 1.4, "mean_absolute_difference_in_changes_between_members_as_percent_of_their_mean_size": 19.7}, "r²SCAN-D4 against ωB97M-V": {"on_each_member's_sign": {"agree": 3, "disagree": 0}, "on_each_pair's_order": {"agree": 2, "disagree": 1}, "mean_difference": 23.7, "mean_absolute_difference_as_percent_of_the_mean_size": 6.3, "mean_absolute_difference_in_changes_between_members_as_percent_of_their_mean_size": 49.9}, "ωB97M(2) against ωB97M-V": {"on_each_member's_sign": {"agree": 3, "disagree": 0}, "on_each_pair's_order": {"agree": 3, "disagree": 0}, "mean_difference": 22.5, "mean_absolute_difference_as_percent_of_the_mean_size": 6.0, "mean_absolute_difference_in_changes_between_members_as_percent_of_their_mean_size": 7.7}, "CCSD(T) against ωB97M-V": {"on_each_member's_sign": {"agree": 3, "disagree": 0}, "on_each_pair's_order": {"agree": 3, "disagree": 0}, "mean_difference": 28.3, "mean_absolute_difference_as_percent_of_the_mean_size": 7.5, "mean_absolute_difference_in_changes_between_members_as_percent_of_their_mean_size": 18.8}}}, {"quantity": "the length of the bond that breaks, in Å", "methods_and_checks": ["Relaxed in PBE0-D3(BJ), in the DFT code. On 33 measured gas-phase bond lengths, PBE0-D3(BJ) is off by a mean of 0.009 Å (0.5%), and passes the marks that were set beforehand."], "members": [{"member": "TiMeCl3 (X = Cl)", "PBE0-D3(BJ)": 2.178}, {"member": "TiMe(NMe2)3 (X = NMe2, dimethylamido)", "PBE0-D3(BJ)": 1.887}, {"member": "TiMe(OMe)3 (X = OMe, methoxo)", "PBE0-D3(BJ)": 1.779}]}]}